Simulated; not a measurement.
{"formula": "Ga3AlN4", "space_group": "Cm", "property": "core-level shift in X-ray photoemission", "of": {"line": "Al 2p", "reference": "aluminium, in space group 225"}, "method": {"name": "r²SCAN without spin–orbit coupling, with a core electron taken out of one atom in a supercell of 64 atoms, and the valence electrons relaxed (ΔSCF). Our own script subtracts the reference crystal's result", "program": "VASP 6.6.1, with our DFT code and pydefect 0.10.1 for a charged supercell's images", "known_error": "In our tests on 31 lines of mostly covalent crystals with a gap and no oxygen or halogen, it missed the measured shifts by 0.3 eV on average, usually too high, and by about 0.9 in diamond, AlN and ZnS, while in ionic oxides most shifts were about 1 eV too high."}, "notes": ["The hole leaves the supercell charged. The screening part includes a correction of +0.45 eV for its periodic images, with the electrons' permittivity of 5.0 to 5.2 that our DFT code gives in r²SCAN.", "Counted from the valence band's top, as the known error's measurements of such crystals are too, a shift tells as much of that top as of the atom's charge. Counted from the Fermi level, as most spectra are, the line would lie higher by up to that top's real distance from the conduction band. The top is r²SCAN's, whose error differs between kinds of state, so a small shift between two crystals with unlike tops may be the functional's.", "A positive shift is a higher binding energy than the reference's. The initial-state part is from the level's depth in the ground state, and the screening part is positive where the hole is screened less well than in the reference. Satellites, vibrations and surfaces are left out.", "The level's depth is from the crystal's own cell, and the screening part from two runs of the supercell with the same settings, with the hole and without. There the hole's atom is a species of its own, and the others may have softer PAW files.", "The reference was calculated at its measured structure.", "The remaining notes are on the crystal's structure and ground state.", "The gap in r²SCAN is typically 20 to 30% too narrow, by our tests."], "structure": {"cell": {"a": 11.647, "b": 3.164, "c": 5.477, "beta": 118.05}, "sites": [["Ga", "2a", 0, 0, 0], ["Ga", "2a", 0.2487, 0, 0.5817], ["Ga", "2a", 0.498, 0, 0.4964], ["Al", "2a", 0.7482, 0, 0.0808], ["N", "2a", 0.1908, 0, 0.1837], ["N", "2a", 0.4379, 0, 0.7712], ["N", "2a", 0.6879, 0, 0.6937], ["N", "2a", 0.9332, 0, 0.2651]], "relaxed_in": "r²SCAN", "starting_structure": "an ordered model of a disordered alloy, made by putting other elements into a structure from the Materials Project or the Crystallography Open Database and relaxing it with the learned potential PET-OMat"}, "values": {"binding_energy_from_the_valence_band_top_eV": 71.79, "binding_energy_shift_eV": -0.91, "initial_state_part_eV": -2.65, "screening_part_eV": 1.74, "counted_from": "the valence band's top", "reference_counted_from": "the Fermi level"}, "ground_state": {"method": "r²SCAN", "program": "our DFT code", "energy_above_hull_meV_per_atom": 4, "magnetic_order": "none"}, "run_times": {"this_property": ["Our DFT code, r²SCAN DFPT permittivity and Born charges with their ground state (8 atoms, 243 k-points, further k-points of its own for the field's response): 14 s on 16 vCPUs (AMD EPYC).", "pydefect, image-charge correction: 2 s on 4 vCPUs (AMD EPYC).", "Its runs, timed or not, include those on its reference."]}}